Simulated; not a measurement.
{"formula": "ZnVAsO6", "space_group": "P-31c", "property": "Seebeck coefficient against doping and temperature", "of": {"carriers": "electrons"}, "method": {"name": "Boltzmann equation at a constant relaxation time, on HSE06's bands with spin–orbit coupling, as our own script fitted them to its levels and r²SCAN's", "program": "The DFT code and BoltzTraP2 26.3.1", "known_error": "In our only tests with gaps over 1 eV in r²SCAN, on three oxides and TiCoSb, whose gaps reach 2.2 eV, it fell short of all 14 measured coefficients, typically by a third. Our checks add no k-points between the lines that a note describes, so a value can occasionally be off by several times what they show, above all where many bands cross near an edge, as in a supercell."}, "notes": ["Each mass is that of one parabolic band with as many electrons and the same conductivity or Seebeck coefficient.", "While one sign of carrier conducts, the coefficient depends on how the relaxation time changes with energy, and not on its length. The second set of values has scattering in proportion to the density of states, which in doped crystals missed measurements by more, nearly always falling short, and sometimes had the wrong sign.", "Doping only moves the Fermi level in the static crystal's bands, which is crude at 10²¹ per cm³. Phonon drag and polarons are left out, and whether the crystal can be so doped or so heated isn't calculated.", "The remaining notes are on the crystal's structure and ground state.", "The gap in r²SCAN is typically 20 to 30% too narrow, by our tests."], "caution": "Some of these results are doubtful; see the notes after them.", "structure": {"cell": {"a": 4.841, "c": 8.912}, "sites": [["Zn", "2b", 0, 0, 0], ["V", "2c", "1/3", "2/3", 0.25], ["As", "2d", "2/3", "1/3", 0.25], ["O", "12i", 0.0069, 0.366, 0.6368]], "relaxed_in": "r²SCAN", "starting_structure": "a calculated one from the Alexandria database"}, "values": {"net_doping_per_cm3": [1e+18, 1e+19, 1e+20, 1e+21], "seebeck_coefficient_microvolt_per_K": {"300 K": [-548, -352, -172, -64], "600 K": [-670, -472, -282, -139], "900 K": [-752, -554, -359, -186]}, "seebeck_coefficient_with_scattering_by_density_of_states_microvolt_per_K": {"300 K": [-484, -288, -111, -15], "600 K": [-583, -386, -195, -42], "900 K": [-653, -454, -259, -84]}, "seebeck_coefficient_by_axis_microvolt_per_K": {"a": {"300 K": [-550, -353, -174, -65], "600 K": [-672, -474, -284, -140], "900 K": [-753, -555, -360, -187]}, "c": {"300 K": [-515, -318, null, null], "600 K": [null, null, null, null], "900 K": [null, null, null, -149]}}, "conductivity_over_relaxation_time_1e18_per_ohm_m_s": {"300 K": [0.026, 0.26, 2.4, 18], "600 K": [0.021, 0.21, 2.0, 16], "900 K": [0.015, 0.15, 1.5, 13]}, "conductivity_over_relaxation_time_by_axis_1e18_per_ohm_m_s": {"a": {"300 K": [0.037, 0.36, 3.5, 27], "600 K": [0.03, 0.3, 2.9, 23], "900 K": [0.022, 0.22, 2.2, 19]}, "c": {"300 K": [0.0037, 0.037, null, null], "600 K": [null, null, null, null], "900 K": [null, null, null, 0.6]}}, "fermi_level_above_the_conduction_band_bottom_eV": {"300 K": [-0.1, -0.04, 0.04, 0.18], "600 K": [-0.27, -0.15, -0.02, 0.14], "900 K": [-0.47, -0.29, -0.11, 0.09]}, "conductivity_mass_in_electron_masses": {"300 K": [1.1, 1.1, 1.2, 1.6], "600 K": [1.4, 1.4, 1.4, 1.8], "900 K": [1.8, 1.8, 1.9, 2.2]}, "seebeck_mass_in_electron_masses": {"300 K": [1.5, 1.5, 1.6, 2.2], "600 K": [2.0, 2.0, 2.0, 2.7], "900 K": [2.5, 2.5, 2.5, 2.8]}, "highest_power_factor_over_relaxation_time_1e10_W_per_m_K2_s": {"300 K": 7.9, "600 K": 30, "900 K": 44}, "doping_at_that_power_factor_per_cm3": {"300 K": 3e+20, "600 K": 1e+21, "900 K": 1e+21}, "seebeck_coefficient_at_that_power_factor_microvolt_per_K": {"300 K": -115, "600 K": -139, "900 K": -186}, "gap_of_these_bands_eV": 2.72}, "ground_state": {"method": "r²SCAN", "program": "dft", "energy_above_hull_meV_per_atom": 81, "magnetic_order": "none"}, "notes_on_the_results": {"notes": ["The bands are r²SCAN's, corrected by a fit to HSE06's own levels at 38 k-points. Near the edges the fit misses a point that is left out of it by about 4 meV, on average.", "The bands have a gap of 2.72 eV, against a gap of 1.64 eV in r²SCAN with spin–orbit coupling.", "Within 0.3 eV of their bottom, the conduction bands have minima at Γ (one valley), at A (one valley, 0.07 eV higher), at M (3 valleys, 0.26 eV higher) and at L (3 valleys, 0.26 eV higher). Valleys with a barrier of under 15 meV between them count as one. Where two bands cross, the interpolation can make the crossing look like a valley.", "The sums count the calculated bands' states within 1.2 eV of the band edges, with BoltzTraP2's limit on the Fermi function's argument (fd._FD_XMAX) set to 60. For the second set, our script finds the mean squared velocity at each energy in bins of 0.005 meV, on up to eight randomly shifted k-meshes.", "BoltzTraP2 interpolated the bands from 368 k-points that symmetry leaves distinct, and misses further points near the edges by about 1 meV. The crystal's lattice planes lie up to 8.9 Å apart, so each k-point near a band edge was put on a line of 20 across the zone, at right angles to those planes. As a check, the sums were repeated with lines of half as many, and with a Fourier series that is smoother from one line to the next, each time with other random shifts. That changes the given tables of Seebeck coefficients and conductivities by 5% or less, with a coefficient's size taken as at least 86 μV/K and at most 500. Any that it changes by over 5%, or doesn't give, is null, as is an axis's coefficient wherever its conductivity is. So is any mass or power factor that rests on one, or itself changes by over 10%, or whose best doping isn't settled.", "The values without an axis are for grains of all orientations side by side. It can conduct under 5% as well along c as it does at best, so the coefficient there is of little use.", "The highest power factor is sought among the dopings of 10¹⁷ to 10²¹ per cm³ that give the coefficient the carriers' own sign, and leave the Fermi level within 0.5 eV of the gap. At 600 and 900 K it is still rising at one of those limits."]}, "run_times": {"this_property": ["r²SCAN+SOC single point with band energies, 4 runs (18 atoms, 75 k-points): from 12 s (bands at 8 k-points) to 34 s (bands at 58 k-points) on 16 vCPUs (Intel Xeon), summing to 93 s.", "Gaussian-process model of a hybrid's correction to the bands, 3 runs: 1 to 2 s each on 4 vCPUs (AMD EPYC), summing to 5 s.", "HSE06+SOC single point with band energies, 3 runs (18 atoms, 32 k-points, light settings): from 2.0 min (bands at 12 k-points) to 4.6 min (bands at 9 k-points) on 16 vCPUs (Intel Xeon), summing to 8.9 min.", "r²SCAN+SOC single point with band energies, 3 runs (18 atoms, 75 k-points): from 33 s (bands at 86 k-points) to 69 s (bands at 85 k-points) on 16 vCPUs (Intel Xeon), summing to 2.2 min.", "BoltzTraP2, band interpolation and Boltzmann transport, 3 runs (18 atoms, 16 bands): from 26 s (188 irreducible k-points) to 28 s (368 irreducible k-points) on 4 vCPUs (AMD EPYC), summing to 82 s.", "BoltzTraP2, band interpolation and search for valleys (18 atoms, 16 bands, 117 irreducible k-points): 3 s on 4 vCPUs (AMD EPYC).", "Together these used 3.5 vCPU-hours."]}}